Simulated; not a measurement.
{"formula": "TaNiRuPd", "space_group": "Pmmm", "property": "optical response and colour of a metal", "method": {"name": "r²SCAN", "program": "dft", "known_error": "In our tests on 21 metals, its reflectance near 633 nm missed the measured one by 4 percentage points in the median, but by 19 to 28 in copper, TiN and AuAl₂, and in an earlier test by 38 in VN."}, "notes": ["The spectrum is that of independent particles, without local fields or spin–orbit coupling. The free electrons' damping isn't calculated, but taken as 0.1 eV. The transitions between bands are smeared by 0.1 eV, and their lifetimes, which would smooth peaks and dips, are left out.", "A reflectance is a flat surface's at normal incidence, and the colour is that of its mirror reflection in daylight. They and ε are means over polarisations. The film is free-standing and has that mean ε, and the sunlight is AM1.5G. The sphere is far smaller than the wavelength, and a value for a range is a mean over photon energy.", "These are the figures of the magnetic order that is given, and can change much with that order. The plasma energy and colour can be far off if the moments are false.", "The lowest plasmon is taken as the first energy at which ε₁ rises through zero with an ε₂ under 2, or under 5 if that zero is sharp. The strongest peak of energy loss can lie far higher. Over 8 eV ε₁ often grazes zero, so the plasmon can be many eV wide, and another zero could have counted. Its energy hasn't been tested against measurement."], "caution": "The crystal's structure or ground state is in some doubt; see the notes after the results.", "values": {"unscreened_plasma_energy_of_free_electrons_eV": 4.11, "least_unscreened_plasma_energy_over_polarisations_eV": 3.56, "polarisation_of_plasmon_and_onset": "along c", "lowest_plasmon_eV": 9.33, "interband_onset_eV": null, "reflectance_percent": {"450 nm": 63, "550 nm": 64, "633 nm": 64, "650 nm": 64}, "permittivity_at_633_nm": {"ε1": 7.1, "ε2": 45}, "interband_ε2": {"0.5 eV": 30, "0.75 eV": 30, "1 eV": 31, "1.25 eV": 34, "1.5 eV": 40, "2 eV": 44, "3 eV": 26, "5 eV": 8.1}, "colour_CIELAB": {"L*": 84, "a*": 0, "b*": 1, "C*": 1}, "sunlight_absorbed_by_an_opaque_piece_percent": 38, "daylight_through_a_10_nm_film_percent": 9, "width_of_hyperbolic_range_eV": 0.0, "absorption_of_a_small_sphere_in_water_um2_per_um3": {"400 to 700 nm": 7.8, "700 to 1350 nm": 2.5}, "mean_interband_ε2_from_800_to_2500_nm": 33}, "structure": {"cell": {"a": 3.718, "b": 3.735, "c": 4.015}, "sites": [["Ta", "1a", 0, 0, 0], ["Ni", "1g", 0, 0.5, 0.5], ["Ru", "1f", 0.5, 0.5, 0], ["Pd", "1d", 0.5, 0, 0.5]], "relaxed_in": "r²SCAN", "starting_structure": "a calculated one from the Alexandria database"}, "ground_state": {"method": "r²SCAN", "program": "dft", "energy_above_hull_meV_per_atom": 47, "magnetic_order": "ferromagnetic"}, "notes_on_the_results": {"notes": ["The free electrons' plasma energy is 4.11 eV (3.6 along a, 3.7 along b and 4.9 along c). The plasmon is given for light polarised along c, where the crystal conducts best. That polarisation's ε₁ first rises through zero at 0.89 eV, but with an ε₂ of 37 that is too damped to count as a plasmon. The lowest zero that is sharp, or has little loss, is the plasmon at 9.33 eV.", "Up to 8 eV, the mean ε₂ of the transitions between bands has a local peak of 52 at 1.8 eV. For light polarised along c, the ε₂ of the transitions between bands is already over 1 at 0.3 eV, the lowest energy that is looked at, so no onset is given. A clear window, in which it stays under 1 just above the plasmon, is looked for only where the plasmon lies under 5 eV.", "At 633 nm, depending on the polarisation, it reflects 64% along a, 66% along b and 63% along c, a contrast of 3 points.", "The absorption of a small sphere of it in water has no strong, clear peak between 0.5 and 5 eV, but rises to 55 μm² per μm³ by 5 eV. The sphere's plasmon needs ε₁ near −3.5 and a small ε₂.", "From 2.06 eV to 2.50 eV, ε₁ is negative for one polarisation and positive for another, and that is the widest of several such stretches. But to count as hyperbolic it has to be larger in size than ε₂ in both, and no such range is 0.05 eV wide. Within that stretch it comes nearest at 2.30 eV, where ε is 4.6 + 44i along a, −5.1 + 47i along b and −2.3 + 28i along c.", "The remaining notes are on the crystal's structure and ground state.", "DFT often gives a metal weak moments that the real one lacks, so this one's may not be real."]}, "run_times": {"this_property": ["r²SCAN single point with independent-particle optics (4 atoms, 4,050 k-points, 2,025-point k-mesh for the optics, 71 bands, k·p interpolation between the k-points, spin-polarised): 66 s on 16 vCPUs (AMD EPYC)."]}}